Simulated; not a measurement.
{"formula": "EuPd2P2", "space_group": "I4/mmm", "property": "plasma frequency and Fermi velocity", "method": {"name": "r²SCAN", "program": "The DFT code and BoltzTraP2 26.3.1", "known_error": "In our tests on 28 metals, its plasma frequencies missed the measured ones by 13% in the median and were mostly too high, most of all in the magnets Fe and FeSn, at 1.7 and 2.6 times the measured."}, "notes": ["BoltzTraP2 interpolated the bands from 988 irreducible k-points. The sums over the Fermi surface are at 300 K, without spin–orbit coupling, averaged over magnetic domains. The plasma frequency is Drude's, unscreened. All electrons are taken to have one mean free path λ, which isn't calculated. Correlations that make electrons heavier are left out.", "These are the figures of the magnetic order that is given, and can change much with that order.", "The remaining notes are on the crystal's structure and ground state.", "r²SCAN puts Eu's filled 4f levels too high, which narrows the gap of a compound of divalent Eu or closes it, and its volume can be 5% too small.", "r²SCAN can choose the wrong magnetic order in a metal."], "caution": "The crystal's structure or ground state is in some doubt; see the notes after the results.", "values": {"plasma_frequency_eV": 3.68, "rms_fermi_velocity_1e5_m_per_s": 4.25, "resistivity_times_mean_free_path_1e-16_ohm_m2": 16.2, "lowest_plasma_frequency_eV": 3.4, "highest_plasma_frequency_eV": 4.18, "resistivity_times_mean_free_path_along_best_axis_1e-16_ohm_m2": 13.0, "resistivity_times_mean_free_path_along_worst_axis_1e-16_ohm_m2": 18.4}, "structure": {"cell": {"a": 4.176, "c": 9.816}, "sites": [["Eu", "2a", 0, 0, 0], ["Pd", "4d", 0, 0.5, 0.25], ["P", "4e", 0, 0, 0.3876]], "relaxed_in": "r²SCAN", "starting_structure": "a calculated one from the Materials Project"}, "ground_state": {"method": "r²SCAN", "program": "dft", "energy_above_hull_meV_per_atom": 0, "magnetic_order": "antiferromagnetic"}, "notes_on_the_results": {"notes": ["The plasma frequency is 3.40 eV in the ab plane and 4.18 along c, with a root mean square of 3.68. On their own k-mesh, these sums have 0.49 states per eV and atom at the Fermi level.", "The resistivity times λ is 18.4 × 10⁻¹⁶ Ω m² in the ab plane and 13.0 along c, with a harmonic mean of 16.2.", "The remaining notes are on the crystal's structure and ground state.", "Learned potentials relaxed some other structures of this formula and put them higher, and DFT didn't calculate them, so one may still be lower."]}, "run_times": {"this_property": ["r²SCAN single point with band energies, 6 runs (10 atoms, 576 k-points, spin-polarised): from 28 s (bands at 134 k-points) to 40 s (bands at 392 k-points) on 16 vCPUs (AMD EPYC), summing to 3.6 min.", "BoltzTraP2, band interpolation and Boltzmann transport, 3 runs (10 atoms, 22 bands): from 11 s (392 irreducible k-points) to 17 s (988 irreducible k-points) on 4 vCPUs, summing to 41 s.", "Together these used 60 vCPU-minutes."]}}